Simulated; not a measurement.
{"subject": "Diffusion of one Os adatom on bare θ-TaN(0001), ending in Ta", "series": ["Adatoms on bare θ-TaN(0001), ending in Ta, in which the adatom changes", "Os adatoms on bare faces of compounds and semiconductors, in which the substrate changes"], "substrate": "The cell has Ta₄₈N₃₆ and one adatom, in 10.15 × 10.15 Å at 120°, and is 24.1 Å high. The slab was cut from the bulk crystal, with 7 atomic layers, and Ta outermost on both sides. The lowest 3 are held at the bulk's places. Its lattice constants are r²SCAN+rVV10's. θ-TaN has the structure of WC, and isn't the usual hexagonal phase, ε. Barrier films are mostly cubic or amorphous. The clean slab was relaxed in each semilocal method, also from one random shake, which found nothing lower by over 0.02 eV.", "method": {"rev-vdW-DF2": "Plane-wave PAW in the DFT code, with a cutoff of 510 eV (the middle of a smooth one), 3 × 3 k-points centred on Γ, Gaussian smearing of 0.15 eV extrapolated to zero, and a dipole correction. Sites and saddles were run without spin, unless a test of each found a lower magnetic state. Each site and saddle is converged to 0.03 eV/Å on DFT's own forces, and each saddle's DFT curvature along its path is negative or nearly zero, unless a doubt says otherwise. Forces had an SCF tolerance of 1e-6 eV an atom, which is looser than the default. Each energy had the default, and the program's search for lower electronic states. In a magnetic slab that search keeps the order of the slab's moments.", "r²SCAN+rVV10": "Converged in the same way in the same cell, with a cutoff of 570 eV. Its points began at rev-vdW-DF2's, and it had no search of its own for other sites or paths.", "RPBE": "Converged in the same way in the same cell, with a cutoff of 510 eV. Its points began at rev-vdW-DF2's, and it had no search of its own for other sites or paths.", "search": "The learned potential PET-MAD-S v1.6.0 and then PET-OMat-S v1.0.0, corrected to this case's 15 rev-vdW-DF2 points, proposed the structures. From 6 unlike places it found 2 sites and traced 2 paths between sites. Exchange with the surface's atoms isn't covered. Every energy here is DFT's, but which sites a saddle joins, and the stability of each point in other directions, rest on that corrected potential.", "left_out": "The energies have no zero-point or thermal part, and no spin–orbit coupling. The cell is neutral, and the surface has no defects but those named."}, "known_errors": ["Against 87 measured barriers on flat faces, mostly of metals, r²SCAN+rVV10's median error is 26% (0.08 eV), more often too high than too low, which misses our mark of 20%. Between cases that share an adatom or a substrate and differ by over 0.1 eV, it has the right order in 169 of 186 pairs, with a mean error of 47% of the mean difference. The measurements have errors too, and those of different laboratories sometimes differ severalfold. Only 9 of them aren't on metals (Ge(001), Si(001), TiO2(110), graphene), and there the median error is 31% (0.09 eV), or 26% in PBEsol.", "Against 26 measured adsorption energies of metal atoms, nearly all on metals, r²SCAN+rVV10's median error is 26% (0.53 eV; always guessing the measured median gives 15%), and it binds too strongly in 21. That misses our mark of 10%.", "A harder search from other starts, begun on another potential, was made for 19 random cases of this sort (4 slower ones, on the less symmetric faces above all, had not ended, and may do worse). It changed 1 of 18 barriers by over 0.03 eV (+0.12 eV), and 3 more had a value in only one of the searches. Rearranged structures are only met by chance, and it met one over 0.1 eV below the usual search's lowest in 4 of those cases. In one its lowest site was 0.1 eV (3%) lower.", "Thicker or wider slabs of this sort weren't tried with an adatom."], "meanings": "An adsorption energy is from the clean slab and the free atom, and is negative where the atom binds. A barrier for hopping is the highest saddle on the lowest route that was found from the adatom's lowest site to a copy of it, less that site's energy. A structure counts as rearranged, and not as a site, if an atom of the slab has left its place, or if the adatom lies over 2 Å below where it would touch the slab from above (by covalent radii).", "doubts": ["Some of these results are doubtful; see the notes after them."], "energies_eV": {"barrier for hopping, in the easiest direction": {"rev-vdW-DF2": 0.512, "r²SCAN+rVV10": 0.469, "RPBE": 0.488}, "adsorption energy": {"rev-vdW-DF2": -8.538, "r²SCAN+rVV10": -8.321, "RPBE": -7.63}}, "agreement_between_methods": ["The barrier for hopping spans 0.043 eV among these 3 methods, or 9% of their mean size.", "The adsorption energy spans 0.908 eV among these 3 methods, or 11% of their mean size.", "They agree on the sign of each energy that more than one of them gives."], "rates_per_second": {"about": "At 25, 100, 250 and 400 °C, for crossing one copy of that saddle from the site that its barrier counts from, by transition-state theory with no tunnelling or recrossing. Every method takes rev-vdW-DF2's prefactors, which treat the adatom alone, on a held slab, as a quantum harmonic oscillator. The prefactors haven't been checked against measurements, and an error of 0.1 eV in a barrier changes a rate 49-fold at 25 °C and 5.6-fold at 400 °C.", "hopping, in the easiest direction": {"prefactor": "2.1e12, 2.1e12, 2.1e12, 2.1e12 (from vibrations of 2.8, 2.8 and 5.7 THz at the site, and 3.7 and 5.5 THz across the saddle)", "rev-vdW-DF2": "4.7e3, 2.6e5, 2.5e7, 3.1e8", "r²SCAN+rVV10": "2.5e4, 9.9e5, 6.5e7, 6.6e8", "RPBE": "1.2e4, 5.5e5, 4.2e7, 4.7e8", "fastest_over_slowest": "5.3, 3.8, 2.6, 2.1"}}, "routes_in_rev-vdW-DF2": {"barrier for hopping, in the easiest direction": "Routes of this height span the whole plane. On the corrected potential one of them has 2 moves, of 1.7 and 1.7 Å, and advances by (-2.5, 1.5) Å."}, "sites_and_saddles_in_rev-vdW-DF2": {"lowest site": {"nearest_neighbours_A": "3 Ta at 2.49", "height_over_the_clean_slab's_outermost_atom_A": 1.85, "most_displaced_atom_of_the_slab": "Ta, by 0.03 Å", "adatom's_Bader_charge_e": -0.96, "adatom's_Hirshfeld_moment_muB": 0.0, "change_in_the_work_function_eV": -0.44, "atoms_around_the_adatom_A": "Os 0.00 0.00 0.00; Ta 1.70 0.00 -1.83; Ta -0.85 -1.47 -1.83; Ta -0.85 1.47 -1.83; N 0.00 0.00 -3.31; Ta 1.68 2.91 -1.84; Ta 1.68 -2.91 -1.84; Ta -3.36 0.00 -1.84"}, "saddle of the hop": {"energy_over_the_lowest_site_eV": 0.512, "nearest_neighbours_A": "2 Ta at 2.41", "height_over_the_clean_slab's_outermost_atom_A": 1.84, "most_displaced_atom_of_the_slab": "Ta, by 0.10 Å", "adatom's_Bader_charge_e": -1.04, "adatom's_Hirshfeld_moment_muB": 0.0, "change_in_the_work_function_eV": -0.44, "adatom's_rough_share_of_the_motion_along_the_path": 0.96, "atoms_around_the_adatom_A": "Os 0.00 0.00 0.00; Ta -1.40 -0.65 -1.85; Ta 1.26 0.89 -1.85; Ta 1.17 -2.03 -1.75; Ta -1.31 2.27 -1.77; N -0.49 0.86 -3.30; N -0.49 -2.09 -3.31; N 2.06 -0.62 -3.31"}, "other site 1": {"energy_over_the_lowest_site_eV": 0.316, "nearest_neighbours_A": "3 Ta at 2.50", "height_over_the_clean_slab's_outermost_atom_A": 1.83, "most_displaced_atom_of_the_slab": "Ta, by 0.04 Å", "adatom's_Bader_charge_e": -1.08, "adatom's_Hirshfeld_moment_muB": 0.0, "change_in_the_work_function_eV": -0.41, "atoms_around_the_adatom_A": "Os 0.00 0.00 0.00; Ta 0.86 -1.49 -1.80; Ta -1.73 0.00 -1.80; Ta 0.86 1.49 -1.80; N -0.85 -1.47 -3.29; N 1.70 0.00 -3.29; N -0.85 1.47 -3.29; Ta -1.71 -2.95 -1.81; Ta -1.71 2.96 -1.81; Ta 3.41 0.00 -1.81"}}, "clean_surface": {"work_function_eV": {"rev-vdW-DF2": 5.22, "r²SCAN+rVV10": 5.22, "RPBE": 4.92}, "top_layer's_d_band_centre_from_the_Fermi_level_eV": {"rev-vdW-DF2": {"Ta": 1.27}}, "largest_Hirshfeld_moment_of_an_atom_muB": {"rev-vdW-DF2": 0.0, "r²SCAN+rVV10": 0.32, "RPBE": 0.0}}, "free_atom": {"moment_muB": {"rev-vdW-DF2": 4.0, "r²SCAN+rVV10": 4.0, "RPBE": 4.0}}, "notes_on_the_results": {"doubts": ["For the clean slab, the program warned in r²SCAN+rVV10 that a lower magnetic order may exist.", "For the lowest site and clean slab, the program warned in r²SCAN+rVV10 that it couldn't confirm the electronic state as the lowest.", "The clean slab is magnetic in r²SCAN+rVV10 (up to 0.32 μB on an atom), but not in rev-vdW-DF2 and RPBE. That magnetism may be an error of the functional, which its values then carry."]}, "run_times": ["r²SCAN+rVV10 relaxation of a clean slab (84 atoms): 3,736 s on 16 vCPUs (AMD EPYC).", "rev-vdW-DF2 relaxation of a clean slab, 2 runs (84 atoms): 76 to 416 s each on 16 vCPUs (AMD EPYC).", "search for sites and paths on the learned potential PET-MAD-S v1.6.0 (85 atoms): 109 s on 8 vCPUs (Intel Xeon).", "rev-vdW-DF2 single points that steer the search in the DFT code, 2 runs (85 atoms): 201 to 229 s each on 16 vCPUs (AMD EPYC, Intel Xeon 6975P-C).", "search for sites and paths on the learned potential PET-OMat-S v1.0.0, corrected to the DFT points so far, 3 runs (85 atoms): 94 to 132 s each on 8 vCPUs (AMD EPYC, Intel Xeon).", "rev-vdW-DF2 points that settle a minimum, and its search for lower states, in the DFT code, 2 runs (85 atoms): 524 to 529 s each on 16 vCPUs (AMD EPYC).", "rev-vdW-DF2 points that settle a saddle, and its search for lower states, in the DFT code (85 atoms): 664 s on 16 vCPUs (AMD EPYC).", "rev-vdW-DF2 single point of a clean slab, with the search for lower states, in the DFT code (84 atoms): 363 s on 16 vCPUs (AMD EPYC).", "rev-vdW-DF2 states of a free atom in the DFT code (1 atoms): 53 s on 8 vCPUs (AMD EPYC).", "rev-vdW-DF2 single points for the adatom's vibrations in the DFT code, 2 runs (85 atoms): 381 to 572 s each on 16 vCPUs (Intel Xeon).", "r²SCAN+rVV10 single point of a clean slab, with the search for lower states, in the DFT code (84 atoms): 6,896 s on 16 vCPUs (Intel Xeon).", "r²SCAN+rVV10 states of a free atom in the DFT code (1 atoms): 363 s on 8 vCPUs (AMD EPYC).", "r²SCAN+rVV10 points that settle a minimum, and its search for lower states, in the DFT code (85 atoms): 4,686 s on 16 vCPUs (AMD EPYC).", "r²SCAN+rVV10 points that settle a saddle, and its search for lower states, in the DFT code (85 atoms): 5,810 s on 16 vCPUs (AMD EPYC).", "RPBE relaxation of a clean slab, 2 runs (84 atoms): 134 to 441 s each on 16 vCPUs (AMD EPYC).", "RPBE single point of a clean slab, with the search for lower states, in the DFT code (84 atoms): 514 s on 16 vCPUs (AMD EPYC).", "RPBE states of a free atom in the DFT code (1 atoms): 70 s on 8 vCPUs (AMD EPYC).", "RPBE points that settle a minimum, and its search for lower states, in the DFT code (85 atoms): 864 s on 16 vCPUs (AMD EPYC).", "RPBE points that settle a saddle, and its search for lower states, in the DFT code (85 atoms): 903 s on 16 vCPUs (AMD EPYC)."]}